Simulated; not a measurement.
{"formula": "CsRbNaP", "space_group": "P-3m1", "property": "relaxed structure and formation energy", "method": {"name": "r²SCAN+rVV10", "program": "dft", "known_error": "On layered crystals in our tests, it missed measured formation enthalpies by 0.08 eV per atom and volumes by 1.9% on average. Its competing phases and elements may have used any of our builds. Put on one zero, their energies agreed within 0.13 meV per atom in nine of ten, but about one magnetic run in fifty ended in another state."}, "notes": ["A learned potential took the relaxation's first steps, and DFT finished it. No distortion of lower symmetry was looked for, except any that an order of spins or orbitals brings, so the crystal may be unstable against one.", "The hull is built from a list of measured and predicted phases of these elements, in the same method. Most of those were relaxed by a learned potential and then loosely by DFT, which in a few left the potential's cell as it was.", "Our list of phases has no other structure of this formula, so none was compared."], "caution": "Some of these results are doubtful; see the notes after them.", "values": {"formation_energy_eV_per_atom": -0.38, "energy_above_hull_meV_per_atom": 1, "cohesive_energy_eV_per_atom": 1.95, "band_gap_eV": 0.76, "gap_is_direct": false, "least_direct_gap_eV": 0.77, "density_g_per_cm3": 3.21, "volume_Å3_per_atom": 35.21, "magnetic_order": "none", "dimensions_of_bonding": 2, "is_polar": false, "nearest_neighbours_Å": {"Na–P": 3.05, "Rb–Na": 3.51, "Cs–P": 3.62}, "neighbours": {"Cs": "4 P (3 at 3.62 and 1 at 4.26 Å), 3 Na at 3.63 Å, 1 Rb at 3.73 Å and 3 Cs at 3.82 Å", "Rb": "3 Na at 3.51 Å, 4 P (3 at 3.53 and 1 at 3.69 Å), 3 Rb at 3.60 Å and 1 Cs at 3.73 Å", "Na": "3 P at 3.05 Å and 3 Rb at 3.51 Å [NaP₃ trigonal plane]", "P": "3 Na at 3.05 Å, 4 Rb (3 at 3.53 and 1 at 3.69 Å) and 4 Cs (3 at 3.62 and 1 at 4.26 Å)"}, "lowest_mixture_of_other_formulas": [{"formula": "Rb2NaP", "space_group": "P6_3/mmc", "share_of_atoms": 0.5, "formation_energy_eV_per_atom": -0.372, "structure_is_from": "Alexandria"}, {"formula": "Cs3P", "space_group": "P6_3cm", "share_of_atoms": 0.333, "formation_energy_eV_per_atom": -0.35, "structure_is_by_analogy": true}, {"formula": "Na3P", "space_group": "P6_3/mmc", "share_of_atoms": 0.167, "formation_energy_eV_per_atom": -0.464, "structure_is_from": "the Materials Project"}], "energy_above_that_mixture_meV_per_atom": 1}, "structure": {"cell": {"a": 5.276, "c": 11.685}, "sites": [["Cs", "2d", "1/3", "2/3", 0.0987], ["Rb", "2d", "1/3", "2/3", 0.4179], ["Na", "2c", 0, 0, 0.268], ["P", "2d", "1/3", "2/3", 0.734]], "relaxed_in": "r²SCAN+rVV10", "before_relaxation": {"source": "a guess, made by putting other elements into another crystal's structure, and relaxing or resizing it with learned potentials", "space_group": "P-3m1", "cell": {"a": 5.279, "c": 12.287}, "sites": [["Cs", "2d", "1/3", "2/3", 0.1077], ["Rb", "2d", "1/3", "2/3", 0.4174], ["Na", "2c", 0, 0, 0.2727], ["P", "2d", "1/3", "2/3", 0.7274]]}}, "notes_on_the_results": {"notes": ["Through its 3 P, Na shares corners with 6 Na (Na–P–Na 120°). That count leaves out Cs and Rb.", "The strongest bonds, judged by their lengths, form layers, and the shortest contact between those is Cs–Cs at 3.82 Å.", "The formation energy is relative to bcc Cs, bcc Rb, bcc Na and black P (measured enthalpies usually start from red P or else from white P, which lies higher).", "No moments survive from a start with parallel spins.", "The band gap is indirect, from a point near k = (0.31, 0.34, 0.5) to Γ. The least direct gap lies at Γ. Here k is in the reciprocal axes of the conventional cell.", "At its size, the gap in r²SCAN+rVV10 is typically 20 to 40% too narrow, by our tests, and can be under half the real one."]}, "run_times": {"relaxation_and_ground_state": ["The learned potential PET-MAD, first guess at the structure, which DFT may not use (8 atoms): 11 s on 4 vCPUs (AMD EPYC).", "r²SCAN+rVV10 single point (8 atoms, 36 k-points, spin-polarised): 14 s on 4 vCPUs (Intel Xeon).", "r²SCAN+rVV10 relaxation (8 atoms, 72 k-points, 8 steps): 31 s on 4 vCPUs (Intel Xeon).", "r²SCAN+rVV10 relaxation (8 atoms, 196 k-points, 2 steps): 9 s on 16 vCPUs (Intel Xeon).", "r²SCAN+rVV10 single point with band energies (8 atoms, 108 k-points, bands at 82 k-points): 6 s on 16 vCPUs (Intel Xeon).", "r²SCAN+rVV10 single point with band energies, 2 runs (8 atoms, 108 k-points): 15 s (bands at 21 k-points) and 18 s (bands at 29 k-points) on 4 vCPUs (Intel Xeon).", "Together these used 9.9 vCPU-minutes."]}}